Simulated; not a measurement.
{"formula": "Sr3Ca", "space_group": "Pm-3m", "property": "orbital make-up of the electronic states", "method": {"name": "r²SCAN, with Löwdin's projections of the states", "program": "our DFT code", "known_error": "In our tests on 61 crystals, our DFT code and VASP agreed within 0.05 eV on a centre and 1 point on a share nine times in ten, but another choice of orbitals often changes a share by 10 to 60% of itself, and typically moves a centre by 0.1 eV, or by 0.3 for an early metal's d and 0.7 for a metal's p."}, "notes": ["Our DFT code projects the states on free atoms' orbitals, made orthogonal by Löwdin's method, and our own script averages over energy, so counts and shares are approximate.", "Densities of states are of both spins, and are converged to about 5%, except beside narrow peaks and in dips. Those at the Fermi level are averaged over about 0.1 eV, so beside a steep edge they take in its tail.", "The rest of the states lies in shells that aren't named, such as most elements' outer s, or in no orbital, as between the atoms. Most metals' empty p shells aren't projected on, so their neighbours' counts and shares take in part of that weight.", "The empty d shells of Sr and Ca are projected on for the shares, and not for the counts.", "The d shells of Sr and Ca are wide enough to take in part of the neighbours' states, so their weight at the Fermi level can be too high."], "caution": "The crystal's structure or ground state is in some doubt; see the notes after the results.", "values": {"states_at_the_fermi_level_per_eV_per_atom": 0.81, "mean_states_per_eV_per_atom_in_ranges_from_the_fermi_level": {"−1.5 to 0 eV": 0.82, "−0.3 to 0 eV": 0.72, "0 to 0.3 eV": 1.26, "0 to 1.5 eV": 1.82}, "shares_at_the_fermi_level_percent": {"Sr 4d": 61, "Ca 3d": 13, "the rest": 26}, "states_at_the_fermi_level_per_eV_per_atom_of_its_element": {"Sr 4d": 0.65, "Ca 3d": 0.42}}, "structure": {"cell": {"a": 5.971}, "sites": [["Sr", "3c", 0, 0.5, 0.5], ["Ca", "1a", 0, 0, 0]], "relaxed_in": "r²SCAN", "starting_structure": "a calculated one from the Alexandria database"}, "ground_state": {"method": "r²SCAN", "program": "our DFT code", "energy_above_hull_meV_per_atom": 21, "magnetic_order": "ferromagnetic", "kind_of_order_is_decided_in_this_method": false}, "notes_on_the_results": {"notes": ["This analysis names no shell of its elements.", "Within 1.5 eV of the Fermi level the density of states, per eV and atom and averaged over about 0.1 eV, is highest (2.36) at +0.95 eV. Within 1.5 eV of the Fermi level it is lowest (0.63) at the lower end of that range.", "The remaining notes are on the crystal's structure and ground state.", "The magnetic order is undecided, since no order with opposed spins was tried. DFT often gives a metal weak moments that the real one lacks, so this one's may not be real."]}, "run_times": {"this_property": ["Our DFT code, r²SCAN single point with density of states (4 atoms, 6×6×6 k-mesh, 11×11×11 k-mesh for the density of states, spin-polarised): 63 s on 4 vCPUs (Intel Xeon)."]}}